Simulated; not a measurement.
{"material": "PtBi₂", "family": "compounds of solder joints and wire bonds", "design": {"compound": "PtBi2", "pad": "Pt", "solder": "Bi"}, "formula": "PtBi2", "started_from": "a structure of the plain compound from a list of calculated crystals, which a learned potential may have relaxed", "space_group_of_that_start": "Pbca", "method": "r²SCAN, at 0 K, with the cell and atoms relaxed and without spin–orbit coupling", "check_against_measurements": {"summary": "For plain compounds the change of volume passed its check against diffraction, where differences between two missed by 1.6 percentage points (root mean square, 106 crystals), or 2.1 for those of Fe and Co (19). Differences in the heat missed calorimetry's by 11 kJ for each mole of atoms on 44 crystals, and by 9 on 8 of Fe and Co. Young's modulus was compared with measurements on 15, one of them calculated in another structure, while Fe₃Al, tried later, gave no value. The energy above rivals is unchecked.", "properties": {"change of volume": {"bar": "met", "least_change_taken_as_resolved": "2.2 percentage points"}, "heat of reaction": {"bar": "missed, with an error in a change of 11 kJ for each mole of atoms, against a bar of 8 and 27 for predicting no change", "least_change_taken_as_resolved": "11.1 kJ/mol of atoms"}, "Young's modulus": {"bar": "missed, with an error in a ratio of a factor of 1.33, against a bar of 1.22 and 1.58 for predicting no change", "least_change_taken_as_resolved": "34%"}}}, "warnings": "The compound is in the lowest of the ordered structures that were tried, which isn't always the one that is known, and it may form only when hot or under pressure. Most measured compounds of Cu, Ni, Fe and Co give out more heat than is calculated, so a positive heat needn't mean that one doesn't form. The rivals are the elements and a list of binary compounds, calculated in the same way, with no solid solutions or ternary compounds. Phonons aren't tested.", "volume_change_on_forming_from_the_solid_elements_percent": -11.41, "heat_of_formation_kJ_per_mole_of_atoms": -26.65, "energy_above_its_rivals_kJ_per_mole_of_atoms": -8.78, "rivals_lowest_mixture_by_shares_of_the_atoms": {"Bi": 0.333, "PtBi": 0.667}, "largest_move_of_an_atom_on_relaxing_angstrom": 0.02, "largest_strain_of_the_cells_shape_percent": 0.1, "passes_the_test_of_stability": true, "test_of_stability": "On relaxing, no atom moves by over 0.6 Å and the cell's shape strains by at most 12%. The crystal also lies at most 5 kJ for each mole of atoms above its rivals, or, if the compound without additives already lies above its own rivals, at most 5 kJ more than that.", "volume_cubic_angstrom_per_atom": 26.284, "density_g_per_cm3": 12.91, "structure_before_relaxing": {"cell_angstrom": [[6.8712, 0.0, 0.0], [0.0, 6.9384, 0.0], [0.0, 0.0, 13.6283]], "symbols": ["Bi", "Bi", "Bi", "Bi", "Bi", "Bi", "Bi", "Bi", "Bi", "Bi", "Bi", "Bi", "Bi", "Bi", "Bi", "Bi", "Pt", "Pt", "Pt", "Pt", "Pt", "Pt", "Pt", "Pt"], "fractional_positions": [[0.37419, 0.5384, 0.18434], [0.64137, 0.80882, 0.06398], [0.14137, 0.80882, 0.43602], [0.87419, 0.9616, 0.81566], [0.35863, 0.30882, 0.43602], [0.87419, 0.5384, 0.31566], [0.62581, 0.4616, 0.81566], [0.62581, 0.0384, 0.31566], [0.37419, 0.9616, 0.68434], [0.12581, 0.0384, 0.18434], [0.85863, 0.30882, 0.06398], [0.12581, 0.4616, 0.68434], [0.14137, 0.69118, 0.93602], [0.85863, 0.19118, 0.56398], [0.35863, 0.19118, 0.93602], [0.64137, 0.69118, 0.56398], [0.50349, 0.66662, 0.3701], [0.50349, 0.83338, 0.8701], [0.49651, 0.33338, 0.6299], [0.00349, 0.83338, 0.6299], [0.00349, 0.66662, 0.1299], [0.99651, 0.33338, 0.8701], [0.49651, 0.16662, 0.1299], [0.99651, 0.16662, 0.3701]]}, "structure_after_relaxing": {"cell_angstrom": [[6.7967, 0.0, 0.0], [0.0, 6.8716, 0.0], [0.0, 0.0, 13.5064]], "symbols": ["Bi", "Bi", "Bi", "Bi", "Bi", "Bi", "Bi", "Bi", "Bi", "Bi", "Bi", "Bi", "Bi", "Bi", "Bi", "Bi", "Pt", "Pt", "Pt", "Pt", "Pt", "Pt", "Pt", "Pt"], "fractional_positions": [[0.37325, 0.53865, 0.18518], [0.63934, 0.80636, 0.06467], [0.13934, 0.80636, 0.43533], [0.87325, 0.96135, 0.81482], [0.36066, 0.30636, 0.43533], [0.87325, 0.53865, 0.31482], [0.62675, 0.46135, 0.81482], [0.62675, 0.03865, 0.31482], [0.37325, 0.96135, 0.68518], [0.12675, 0.03865, 0.18518], [0.86066, 0.30636, 0.06467], [0.12675, 0.46135, 0.68518], [0.13934, 0.69364, 0.93533], [0.86066, 0.19364, 0.56467], [0.36066, 0.19364, 0.93533], [0.63934, 0.69364, 0.56467], [0.50277, 0.66576, 0.37051], [0.50277, 0.83424, 0.87051], [0.49723, 0.33424, 0.62949], [0.00277, 0.83424, 0.62949], [0.00277, 0.66576, 0.12949], [0.99723, 0.33424, 0.87051], [0.49723, 0.16576, 0.12949], [0.99723, 0.16576, 0.37051]]}, "hill_moduli_GPa": {"young": 96.9, "bulk": 90.3, "shear": 36.7}, "elastic_constants_in_the_relaxed_structures_axes_GPa": [[161.8, 60.2, 57.2, 0.0, 0.0, 0.0], [60.2, 144.2, 61.6, 0.0, 0.0, 0.0], [57.2, 61.6, 149.4, 0.0, 0.0, 0.0], [0.0, 0.0, 0.0, 26.4, 0.0, -0.0], [0.0, 0.0, 0.0, 0.0, 35.6, 0.0], [0.0, 0.0, 0.0, -0.0, 0.0, 33.6]], "elasticity": "Voigt order xx, yy, zz, yz, xz, xy, with engineering shears, from stresses under strains of about 1% with the atoms relaxed. The moduli are Hill's means for random grains.", "run_times": ["r²SCAN relaxation of the cell, 2 runs (24 atoms): 114 to 204 s each on 16 vCPUs (AMD EPYC, Intel Xeon).", "r²SCAN relaxation in a strained cell, 9 runs (24 atoms): 210 to 736 s each on 16 vCPUs (AMD EPYC, Intel Xeon).", "r²SCAN bands in the DFT code (24 atoms): 55 s on 16 vCPUs (AMD EPYC)."]}